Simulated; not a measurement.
{"formula": "YVO4", "space_group": "I4_1/amd", "property": "point defect", "of": {"defect": "Mo on V's site"}, "method": {"name": "DD-RSH-CAM supercell at one k-point, with the atoms relaxed from where r²SCAN left them after a search in PBEsol, and corrected for its size, with r²SCAN's changes of energy in a larger supercell of 96 atoms", "program": "VASP 6.6.1, with our DFT code for the band gap and the permittivities, and pydefect 0.10.1 for the correction", "known_error": "Seventeen donors' levels were 0.19 eV from measured ones on average, but the six deeper than 0.1 eV were 0.4 off and the worst 1.7; those tests had no larger supercell and no relaxation in the hybrid."}, "notes": ["Charges from +1 to −1 were calculated, in a supercell of 48 atoms whose images lie 9.5 Å apart. There, at one mean-value k-point, away from Γ, VASP relaxed nine defect structures with PBEsol, and then, with r²SCAN, the best at each charge that the defect held. A relaxation stops, often at its first step in the second functional, once it is predicted to gain under 4 meV more in the first or 8 meV in the second, and that gain is counted. One that runs out of steps may have up to 50 meV left. The size correction (after Kumagai and Oba) uses a static permittivity of 9.3 to 14.9 by axis.", "Only the nearest neighbours are listed, so longer bonds may be left out.", "The remaining notes are on the crystal's structure and ground state.", "In our tests on thirteen oxides of pentavalent V, the gap in r²SCAN was from 13% narrower than the measured one to 30% wider, and more often wider."], "caution": "The crystal's structure or ground state is in some doubt; see the notes after the results.", "structure": {"origin_choice": 2, "cell": {"a": 7.129, "c": 6.284}, "sites": [["Y", "4a", 0, 0.75, 0.125], ["V", "4b", 0, 0.25, 0.375], ["O", "16h", 0, 0.066, 0.2014]], "relaxed_in": "r²SCAN", "starting_structure": "a measured one from the Crystallography Open Database"}, "values": {"host_band_gap_eV": 6.31, "stable_charges": [1, 0], "further_charges_may_be_stable": true, "transition_levels": [{"charges": "+1/0", "above_valence_band_eV": 4.64, "below_conduction_band_eV": 1.67}], "capture_of_a_carrier": {"charge_before": 0, "captures": "hole", "zero_phonon_line_eV": 4.64, "relaxation_energy_eV": 1.43, "mean_phonon_energy_meV": 89, "huang_rhys_factor": 16.1, "classical_barrier_to_nonradiative_capture_eV": 1.81, "emission_peak_if_radiative_eV": 3.21, "emission_width_at_300_K_eV": 0.87}}, "ground_state": {"method": "r²SCAN", "program": "our DFT code", "energy_above_hull_meV_per_atom": 0, "magnetic_order": "none"}, "notes_on_the_results": {"notes": ["VASP then relaxed the perfect cell and two of the defect's structures in DD-RSH-CAM, on the same lattice. The perfect cell's atoms moved by up to 0.02 Å, which gained 0.46 eV, and the defect's structures were given the same moves beforehand. The valence-band top is the perfect cell's highest level, moved by r²SCAN's step from its k-point to the true top. The gap of 6.31 eV is DD-RSH-CAM's by our DFT code on r²SCAN's structure, plus the 0.20 eV by which relaxing widened it at the cell's k-point. DD-RSH-CAM's share of exact exchange falls from 100% at short range to 25% at long range, which is the inverse of the crystal's electronic permittivity, and is half way between at 0.3 Å. Where a band edge is made of d levels whose shell isn't full, DD-RSH-CAM's gap can be far too wide: by 1 to 3 eV in the monoxides from MnO to NiO (Liu et al., 2020, J. Phys.: Condens. Matter 32, 015502). In our tests it is 0.7 eV too wide in TiO₂, whose shell is empty, and in LiCoO₂, whose cobalt has no moment, it is 6.5 eV where HSE06 gives 4.2.", "With r²SCAN, VASP also relaxed the states that are stable or nearly so in a larger supercell, of 96 atoms whose images lie 11.9 Å apart, and corrected them likewise. That changed their energies by +0.08 eV at +1 and +0.03 eV at 0. DD-RSH-CAM wasn't run in that cell, and its energies at those charges are given the same changes.", "As the Fermi level rises through the gap, the defect's charge goes from +1 to 0. (+1/0) lies 4.64 eV above the valence-band top and 1.67 eV below the conduction-band bottom. No negative state was found to be stable in the gap (but no starting structure put a second electron into the first one's distortion).", "Counting from the valence-band top, the study from r²SCAN's energies, in HSE06's gap of 4.5 eV, has (+1/0) at 3.51 eV. That puts (+1/0) 0.98 eV below HSE06's conduction-band bottom. That study's energy at a charge of 0 isn't plain r²SCAN's, whose self-interaction tends to spread a carrier. The trapped electron's energy is taken from its orbital, as calculated in the same structure without that carrier.", "At a charge of +1, it has 4 O at 1.73 Å, where V had 4 O at 1.68 Å. At a charge of 0, with one unpaired electron and 84% of the atoms' spin on one Mo, it has 4 O at 1.80 Å, where V had 4 O at 1.68 Å.", "The defect's own relaxation in DD-RSH-CAM gained 0.00 eV at +1 and 0.02 eV at 0. With self-interaction taken out, the study in r²SCAN traps an electron 0.98 eV from the conduction-band bottom, at a charge of 0. Methods can differ by half an eV or more on such a carrier, even on one structure.", "At a charge of 0 the defect can capture a hole from the valence-band top, which frees 4.64 eV. The atoms then move, by 1.7 amu^½ Å in mass-weighted distance, and give 1.43 eV to phonons, so the emission peaks at 3.21 eV. Of that relaxation, 0.51 eV is the correction for the cell's size, mostly for the ions' polarisation beyond it. The motion and its forces are only those within the cell. By the forces that set off that motion, the phonons' mean energy is 89 meV, and so the Huang–Rhys factor is 16. That makes the band 0.84 eV wide at half its height in the cold, and 0.87 eV at 300 K. The two states' parabolas cross 1.8 eV up, which is the classical barrier to capture without light. Any error in DD-RSH-CAM's gap passes into these energies. Stiff modes rule the phonons' mean energy, so the Huang–Rhys factor is a lower bound. This isn't the light of a transition within Mo's own d or f shells, which wasn't calculated. This hybrid's light wasn't checked against measurement.", "Where Mo has a partly filled d or f shell, its levels are less sure, since its starting structures and spins come from semilocal functionals, and a hybrid too can misplace such a shell. At a charge of −1 the extra electrons spread widely from each of the search's usual starting structures that settled in PBEsol, whose conduction band lies too low. So three distorted starting structures were relaxed again at a k-point where that band lies 0.44 eV higher. None gave a settled structure with those electrons localised in the gap. A DX centre isn't ruled out.", "The remaining notes are on the crystal's structure and ground state.", "Only estimates put some other structures of this formula higher, so one may still be lower. They rest on stored DFT results in our DFT code's r²SCAN and our DFT code's r²SCAN+rVV10, shifted by a fit to the scale of our DFT code's r²SCAN. Only the shift depends on structures that a learned potential relaxed."]}, "run_times": {"this_property": ["Our DFT code, r²SCAN DFPT permittivity and Born charges with their ground state (12 atoms, 4×4×4 k-mesh, further k-points of its own for the field's response): 10 s on 4 vCPUs (Intel Xeon 6975P-C).", "Our DFT code, RPA@r²SCAN dielectric matrix at one q-point with its ground state (12 atoms, 4 k-points, 666 empty bands, 150 eV screening cutoff): 7 s on 16 vCPUs (AMD EPYC).", "Our DFT code, DD-RSH-CAM single point (12 atoms, 32 k-points): 12 s on 16 vCPUs (AMD EPYC).", "Our DFT code, DD-RSH-CAM's screened stand-in single point with band energies (12 atoms, 32 k-points, bands at 1 k-point): 15 s on 16 vCPUs (AMD EPYC).", "Our DFT code, r²SCAN single point (12 atoms, 4×4×4 k-mesh): 3 s on 4 vCPUs (Intel Xeon 6975P-C).", "Our DFT code, HSE06 single point with band energies (12 atoms, 32 k-points, bands at 1 k-point): 10 s on 16 vCPUs (AMD EPYC 9R45).", "Our DFT code, r²SCAN single point with band energies (12 atoms, 5×5×5 k-mesh, bands at 4 k-points): 7 s on 4 vCPUs (Intel Xeon 6975P-C).", "Our DFT code, r²SCAN DFPT Γ-point phonons, permittivity and Born charges with their ground state (12 atoms, 4×4×4 k-mesh, further k-points of its own for the field's response): 44 s on 4 vCPUs (Intel Xeon).", "pydefect, finite-size charge corrections, 17 runs: 2 to 3 s each on 4 vCPUs (Intel Xeon), summing to 37 s.", "Its runs, timed or not, include those on the perfect crystal, and the semilocal search for the defect's structures."]}}